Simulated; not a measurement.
{"formula": "Sc4Ag3In", "space_group": "R-3m", "property": "relaxed structure and formation energy", "method": {"name": "r²SCAN", "program": "dft", "known_error": "On alloys and other crystals with few anions or none in our tests, it missed measured formation enthalpies by 0.05 eV per atom and volumes by 1.5% on average. Its competing phases and elements may have used one too. Put on one zero, their energies agreed within 0.13 meV per atom in nine of ten, but about one magnetic run in fifty ended in another state."}, "notes": ["A learned potential took the relaxation's first steps, and DFT finished it. No distortion of lower symmetry was looked for, except any that an order of spins or orbitals brings, so the crystal may be unstable against one.", "The hull is built from a list of measured and predicted phases of these elements, in the same method. Most of those were relaxed by a learned potential and then loosely by DFT, which in a few left the potential's cell as it was.", "In our tests the cohesive energies of 22 transition metals missed by 0.4 eV per atom on average, and a compound carries its elements' errors in proportion.", "The states at the Fermi level are averaged over about 0.1 eV.", "A label such as Sc1 counts that element's sites, in the structure's order.", "The formation energy is relative to hcp Sc (ferromagnetic in r²SCAN, unlike the real metal; the moments lower it by about 40 meV per atom), fcc Ag and tetragonal In.", "Our list of phases has no other structure of this formula, so none was compared."], "structure": {"cell": {"a": 4.883, "c": 23.906}, "sites": [["Sc", "6c", 0, 0, 0.1213], ["Sc", "6c", 0, 0, 0.3718], ["Ag", "3a", 0, 0, 0], ["Ag", "6c", 0, 0, 0.2477], ["In", "3b", 0, 0, 0.5]], "relaxed_in": "r²SCAN", "before_relaxation": {"source": "a calculated one from the Alexandria database", "space_group": "R-3m", "cell": {"a": 4.905, "c": 24.054}, "sites": [["Sc", "6c", 0, 0, 0.1216], ["Sc", "6c", 0, 0, 0.3721], ["Ag", "3a", 0, 0, 0], ["Ag", "6c", 0, 0, 0.2478], ["In", "3b", 0, 0, 0.5]]}}, "values": {"formation_energy_eV_per_atom": -0.341, "energy_above_hull_meV_per_atom": 14, "cohesive_energy_eV_per_atom": 3.73, "band_gap_eV": 0.0, "states_at_fermi_level_per_eV_per_atom": 0.76, "unenhanced_sommerfeld_coefficient_mJ_per_K2_per_mol_of_atoms": 1.78, "density_g_per_cm3": 6.24, "volume_Å3_per_atom": 20.57, "magnetic_order": "none", "dimensions_of_bonding": 3, "is_polar": false, "nearest_neighbours_Å": {"Sc–Ag": 2.9, "Sc–In": 3.02}, "neighbours": {"Sc1": "5 Ag (1 at 2.90, 3 at 2.95 and 1 at 3.02 Å), 3 In at 3.02 Å and 6 Sc (3 at 3.45 and 3 at 3.56 Å)", "Sc2": "7 Ag (4 at 2.97 and 3 at 3.04 Å), 1 In at 3.06 Å and 6 Sc (3 at 3.37 and 3 at 3.45 Å)", "Ag1": "8 Sc (2 at 2.90 and 6 at 2.97 Å) [cube]", "Ag2": "8 Sc at 2.95 to 3.04 Å and 3 In at 3.42 Å", "In": "8 Sc (6 at 3.02 and 2 at 3.06 Å) and 6 Ag at 3.42 Å"}, "shortest_distances_of_other_pairs_Å": {"Ag–Ag": 3.48}, "lowest_mixture_of_other_formulas": [{"formula": "ScAg2", "space_group": "I4/mmm", "share_of_atoms": 0.375, "formation_energy_eV_per_atom": -0.292, "structure_is_from": "the Materials Project"}, {"formula": "Sc2In", "space_group": "P6_3/mmc", "share_of_atoms": 0.375, "formation_energy_eV_per_atom": -0.477, "structure_is_from": "the Materials Project"}, {"formula": "ScAg", "space_group": "Pm-3m", "share_of_atoms": 0.25, "formation_energy_eV_per_atom": -0.266, "structure_is_from": "the Materials Project"}], "energy_above_that_mixture_meV_per_atom": 14}, "notes_on_the_results": {"notes": ["The relaxed crystal is itself among the listed phases, one from Alexandria.", "No lower state came from starting with parallel or opposed spins."]}, "run_times": {"relaxation_and_ground_state": ["The learned potential PET-MAD, first guess at the structure, which DFT may not use (8 atoms): 11 s on 4 vCPUs (Intel Xeon).", "r²SCAN single point, 11 runs: from 4 s (8 atoms, 196 k-points, light settings) to 23 s (16 atoms, 98 k-points, spin-polarised, light settings) on 4 vCPUs, summing to 2.1 min.", "r²SCAN relaxation (8 atoms, 256 k-points, 6 steps): 10 s on 4 vCPUs (AMD EPYC 9R45).", "r²SCAN single point with band energies (8 atoms, 256 k-points, bands at 154 k-points): 24 s on 4 vCPUs (Intel Xeon Platinum 8124M).", "Together these used 12 vCPU-minutes."]}}